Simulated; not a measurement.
{"property": "capture of carriers at a defect's level", "host": "diamond", "formula": "C", "space_group": "Fd-3m", "defect": "Be on a site of C next to an interstitial C", "symbol": "Be_C–C_i", "level": "(-1/-2)", "method": "Every value is calculated by DFT, and not measured, in our plane-wave PAW DFT code. Each is under its method's name: the screened hybrid HSE06; DD-r²SCAN, which is r²SCAN with a share of 1/ε∞ = 0.173 of unscreened exact exchange; the middle-range hybrid HISS; or plain r²SCAN, whose gap is too narrow. The cell has 216 sites, on r²SCAN's lattice, with a shifted 2×2×2 k-mesh and smooth cutoffs centred on 390 eV (HSE06, DD-r²SCAN, HISS and r²SCAN). Each charge's start came from a search of many sites, shapes and spins in r²SCAN and HSE06, on an earlier build. HSE06 relaxed those starts. To find two states that a downhill path joins, one charge's structure is then given the other charge and relaxed. Each method relaxed both states at those spins, and followed each along the line through the minima, with closed shells kept unpolarised. Lower electronic states were searched for at both minima's structures, and not at the other points. The points take a looser SCF tolerance than the default, which moved a test's energy by under 0.2 meV. Where the carrier leaves its orbital on the defect, the difference of the two curves is extended as a straight line. Levels have Kumagai and Oba's correction (Phys. Rev. B 89, 195205), and count from that method's own band edges. Cross-sections follow Alkauskas, Yan and Van de Walle (Phys. Rev. B 90, 075202), on each method's anharmonic curves. All take HSE06's electron–phonon coupling with the bands within 26 meV of the edge, uncorrected for the cell's charge, and a point charge's Sommerfeld factor at HSE06's harmonic mean mass. That analysis is by our own code. There is no spin–orbit coupling, dispersion term, vibrational entropy or narrowing of the gap by vibrations.", "lab_check": {"result": "This kind missed most of the marks that were set before it was compared with measurements. Only its levels passed. The figures are HSE06's, mostly for Si, Ge and GaN, and no gate oxide or silicon nitride was checked.", "levels": "Passed in HSE06 and DD-r²SCAN, and missed in the other two. 55 of 57 were found, and missed by 0.13 eV on average (10% of the gap), and by up to 0.67. DD-r²SCAN's missed by 0.13, HISS's by 0.18 and r²SCAN's by 0.28. Differences within a host missed by 0.14 eV, which is 90% of their mean size, though those over 0.2 eV had the right sign in 93% of pairs. The only three in oxides (Ga₂O₃ and ZnO) were all about 0.4 eV too shallow (34 to 71% of their depth). HSE06's gaps of GaN and AlN are 8% too narrow, and the other hybrids' 5 to 16% too wide. Oxides' gaps may be further off.", "relaxation_energies": "Missed. 20 were too large by 0.17 eV on average (53% of the measured mean), as an offset and not a factor, and the other hybrids' were larger still. In GaN about 0.07 eV of that comes from how the measured ones are defined. Changes within a host were good to 28%, and those over 0.1 eV had the right sign in 96% of pairs. Ten phonon energies were 37% too low, largely as they leave out the ions beyond the cell.", "light": "Missed. All 16 energies were too low, by 0.45 eV on average (17%; DD-r²SCAN's missed by 12% and HISS's by 11%) and by up to 1.3 in ZnO, though changes over 0.2 eV within a host all had the right sign. Ten widths in GaN were within 11% on average, but their order was unreliable.", "cross_sections": "Missed badly. 30 of 44 got a value. The 16 that release under three times their relaxation energy were off by a median factor of 10, and by up to 10⁵. The other 14 were off by a median factor of about 6,000, and by up to 10¹⁰ or more, nearly all too low, as were all 7 at attractive centres.", "barriers": "Missed. The cross-sections' own had a value for only 11, which missed by 0.02 eV on average, or as much as their size. Of the 16 classical barriers on the curves, 8 were under 0.1 eV, and the rest were 0.12 to 2.3 eV. So a high barrier or a small cross-section here doesn't show that the real capture is slow."}, "known_error": "A random sample, of 69 levels of 25 defects, was repeated in HSE06 in a cell about twice as large, at one k-point. In gaps over 2 eV the levels moved by 0.3% of the gap on average, the relaxation energies by 1.5% of their mean and the barriers by 5% of theirs. In narrower gaps those were 1.3%, 7% and 27%, the last mostly in a few cases. Cross-sections typically moved under twofold, but at worst by over 10⁵ (in Ge). By the later, fuller set of those repeats, about one in nine distances between the minima, and one in seven Huang–Rhys factors, moved by 10% or more. Searching 26 crossings in all coordinates changed their barriers by about 20% of their mean, and lowered 5 by over 0.1 eV. In a small cell, VASP's HSE06 repeated 172 sums of the two relaxation energies to 0.3% of their mean in the wider gaps, and to 0.5% in the narrower. In one more it ended in another electronic state, and was 55% higher. A barrier that rests on an extended curve is rough. Searching 61 defects again, with three times the random moves, found a lower state at 7 of their 183 stable charges (4%).", "definitions": "Q is the mass-weighted distance along the straight line from the higher charge's minimum (x = 0) to the lower's (x = 1). A charge's relaxation energy is its energy at the other's structure above its own minimum. Its phonon energy is from the cell's curvature along Q about that minimum, and its Huang–Rhys factor counts the phonons in its relaxation. A barrier on the curves is the least classical energy at which the two states meet, with the carrier at its band's edge. Tunnelling or a crossing off the line can make a real activation energy far lower, and a repulsive centre's field adds to it. Marcus's is (released − λ)²/4λ, for the mean relaxation energy λ, where the two are within twofold. A capture is inverted if it releases more than the final charge's relaxation energy. Light's energies are vertical ones, between the level and that band's edge. They're given where they lie in the gap and both charges keep the carrier on the defect, and don't show that it glows. A width is at half height, for a Gaussian. It takes one vibration along the line for all those in the cell, and so is narrower than they would give wherever soft and stiff ones both take part. A cross-section is for direct capture by many phonons alone, into one final structure, and is the coefficient over √(3kT/m), with the density-of-states mass. It leaves out capture through excited or hydrogen-like states, other vibrations, Auger capture and light, so a real one can be far larger. The carrier is taken to be in its band, though many oxides trap holes by themselves. A host's atom between the sites, with an empty site beside it, has sometimes just swung aside by about 1 Å, with its bonds whole. A small v is a vacancy.", "notes_with_values_in_HSE06_unless_they_name_another_method": ["Some of these results are doubtful; see the notes after them."], "band_gap_eV": {"HSE06": 5.29, "DD-r²SCAN": 5.59, "HISS": 6.02, "r²SCAN": 4.36}, "level_above_valence_band_eV": {"HSE06": 5.02, "DD-r²SCAN": 5.26, "HISS": 5.54, "r²SCAN": 4.52}, "distance_between_the_minima_u½Å": {"HSE06": 0.95, "DD-r²SCAN": 1.01, "HISS": 0.9, "r²SCAN": 1.16}, "longest_move_of_an_atom_Å": {"HSE06": 0.25, "DD-r²SCAN": 0.26, "HISS": 0.23, "r²SCAN": 0.31}, "states": [{"charge": -1, "net_spin_μB": 1, "structure_in_HSE06": "One Be lies on a 4-fold site of C, with 5 C at 1.60 to 1.82 Å. One C lies 0.73 Å from a 4-fold site of C, with 2 C at 1.25 to 1.34 Å and 1 Be at 1.60 Å. Those two atoms are 1.60 Å apart. Of the host's other atoms, these have drawn apart: C–C from 1.54 to 2.35 Å.", "relaxation_energy_eV": {"HSE06": 0.31, "DD-r²SCAN": 0.32, "HISS": 0.31, "r²SCAN": 0.31}, "phonon_energy_meV": {"HSE06": 43, "DD-r²SCAN": 40, "HISS": 46, "r²SCAN": 35}, "Huang_Rhys_factor": {"HSE06": 7.2, "DD-r²SCAN": 7.9, "HISS": 6.7, "r²SCAN": 8.9}}, {"charge": -2, "net_spin_μB": 0, "structure_in_HSE06": "One Be lies on a 4-fold site of C, with 5 C at 1.64 to 1.80 Å. One C lies 0.77 Å from a 4-fold site of C, with 2 C at 1.26 to 1.35 Å and 1 Be at 1.67 Å. Those two atoms are 1.67 Å apart. Of the host's other atoms, these have drawn apart: C–C from 1.54 to 2.34 Å.", "relaxation_energy_eV": {"HSE06": 0.33, "DD-r²SCAN": 0.34, "HISS": 0.34, "r²SCAN": 0.32}, "phonon_energy_meV": {"HSE06": 70, "DD-r²SCAN": 70, "HISS": 74, "r²SCAN": 67}, "Huang_Rhys_factor": {"HSE06": 4.7, "DD-r²SCAN": 4.9, "HISS": 4.6, "r²SCAN": 4.7}}], "electron_capture": {"reaction": "Be_C–C_i(-1) + e⁻ → Be_C–C_i(-2)", "centre": "repulsive", "energy_released_eV": {"HSE06": 0.28, "DD-r²SCAN": 0.33, "HISS": 0.48, "r²SCAN": -0.16}, "barrier_rests_on_an_extended_curve_in": "HISS", "barrier_on_the_curves_eV": {"HSE06": 0.0, "DD-r²SCAN": 0.0, "HISS": 0.01}, "Marcus's_barrier_eV": {"HSE06": 0.0, "DD-r²SCAN": 0.0, "HISS": 0.02, "r²SCAN": 0.18}, "emitted_light_eV": {"HISS": 0.14}, "absorbed_light_that_frees_the_carrier_eV": {"HSE06": 0.58, "DD-r²SCAN": 0.65, "HISS": 0.79, "r²SCAN": 0.15}, "direct_multiphonon_cross_section_at_300_K_cm²": {"HSE06": 2.7e-18, "DD-r²SCAN": 4.1e-18, "HISS": 2.9e-18}, "its_range_among_the_hybrids_in_decades": 0.2, "in_HSE06": {"coupling_eV_per_u½Å": 0.054, "coupling_taken_at": "Be_C–C_i(-2)", "Sommerfeld_factor_at_300_K": 0.00065, "coefficient_at_300_K_cm³_per_s": 4.6e-11, "cross_section_cm²": {"150 K": 3.4e-19, "450 K": 6.4e-18}, "its_activation_energy_near_300_K_eV": 0.06}}, "hole_capture": {"reaction": "Be_C–C_i(-2) + h⁺ → Be_C–C_i(-1)", "centre": "attractive", "energy_released_eV": {"HSE06": 5.02, "DD-r²SCAN": 5.26, "HISS": 5.54, "r²SCAN": 4.52}, "barrier_on_the_curves_eV": {"HSE06": "over 2.5", "DD-r²SCAN": "over 2.5", "HISS": "over 2.5", "r²SCAN": "over 2.5"}, "Marcus's_barrier_eV": {"HSE06": "over 2.5", "DD-r²SCAN": "over 2.5", "HISS": "over 2.5", "r²SCAN": "over 2.5"}, "emitted_light_eV": {"HSE06": 4.71, "DD-r²SCAN": 4.94, "HISS": 5.23, "r²SCAN": 4.21}, "its_width_at_0_K_eV": {"HSE06": 0.32, "DD-r²SCAN": 0.32, "HISS": 0.33, "r²SCAN": 0.31}, "absorbed_light_that_frees_the_carrier_eV": {"HISS": 5.88}, "doubts_on_the_cross_section": "In HSE06 the capture releases over three times its relaxation energy, where one vibration gives far too little, and other routes usually take over. An attractive centre often captures much faster through its hydrogen-like states.", "direct_multiphonon_cross_section_at_300_K_cm²": {"HSE06": "under 1e-24", "DD-r²SCAN": "under 1e-24", "HISS": "under 1e-24", "r²SCAN": "under 1e-24"}, "in_HSE06": {"coupling_eV_per_u½Å": 0.044, "coupling_taken_at": "Be_C–C_i(-1)", "Sommerfeld_factor_at_300_K": 32.0}}, "agreement_between_methods": {"the_level_lies": {"in the gap's upper half": "HSE06, DD-r²SCAN and HISS", "outside the gap": "r²SCAN"}, "the_lower_barrier_on_the_curves_is": {"the electron's": "HSE06, DD-r²SCAN, HISS and r²SCAN"}, "the_electron's_capture_is": {"not inverted": "HSE06, DD-r²SCAN and r²SCAN", "inverted": "HISS"}, "the_hole's_capture_is": {"inverted": "HSE06, DD-r²SCAN, HISS and r²SCAN"}, "range_of_λ_among_the_hybrids_as_percent_of_its_mean": 4}, "atoms_in_HSE06": {"orbital_that_takes_the_carrier": "By Löwdin's projections at x = 0.5 and one k-point, which can make like atoms differ, it has 56% on C1 (mostly p) and 6% on C6 (mostly p), and 4% on the half of the atoms that is furthest from the defect.", "bonds_and_near_distances_that_change_most_Å_from_-1_to_-2": ["C1–Be1 1.596 → 1.667", "C12–C10 1.551 → 1.585", "Be1–C2 1.820 → 1.795", "C3–C8 1.496 → 1.477", "C7–C11 1.486 → 1.467", "C9–C6 1.517 → 1.504"], "columns": "atom | place at x = 0, in Å from the defect's middle | move to x = 1, in Å | moments at x = 0 and 1, in μB", "nearest_atoms": ["C1 | -0.60 0.13 -0.51 | -0.22 0.06 0.11 | 0.47 0.00", "Be1 | 0.60 -0.13 0.51 | -0.04 0.02 -0.01 | 0.03 0.00", "C2 | -0.20 1.29 -0.29 | -0.01 0.00 -0.03 | 0.04 0.00", "C3 | -1.39 -0.35 -1.48 | 0.01 0.00 -0.02 | 0.05 0.00", "C4 | 1.48 0.92 1.40 | 0.00 -0.01 0.00 | -0.01 0.00", "C5 | 1.48 -1.04 -0.53 | -0.01 0.01 0.01 | 0.03 0.00", "C6 | -0.45 -1.04 1.40 | 0.02 -0.01 0.01 | 0.06 0.00", "C7 | -1.22 1.88 0.56 | 0.03 0.03 0.01 | 0.04 0.00", "C8 | -0.38 -1.09 -2.31 | 0.01 0.01 0.01 | 0.03 0.00", "C9 | 0.51 -1.87 2.24 | 0.00 -0.01 0.01 | 0.01 0.00", "C10 | -2.10 0.83 1.34 | 0.02 -0.01 -0.03 | 0.02 0.00", "C11 | -0.34 2.70 1.43 | 0.01 0.02 0.01 | 0.01 0.00", "C12 | -3.02 1.70 2.23 | 0.01 0.00 0.01 | 0.00 0.00"]}, "curves_in_HSE06": {"columns": "x | Q in u½Å | the cell's energy in eV above its own minimum, of Be_C–C_i(-1) | of Be_C–C_i(-2). Brackets mark a point that the curve leaves out, as one charge's electrons are changing their state there or before it, and a dash one that wasn't obtained.", "points": ["-2.48 | -2.37 | 2.604 | –", "-2.00 | -1.90 | 1.424 | –", "-1.66 | -1.58 | 0.849 | (1.143)", "-0.77 | -0.74 | 0.118 | (0.598)", "0.00 | 0.00 | 0.000 | 0.331", "0.25 | 0.24 | 0.014 | 0.213", "0.50 | 0.48 | 0.062 | 0.107", "0.75 | 0.71 | 0.155 | 0.030", "1.00 | 0.95 | 0.308 | 0.000", "1.55 | 1.48 | 0.927 | 0.202", "1.93 | 1.84 | 1.613 | 0.632", "2.33 | 2.22 | 2.613 | 1.418", "2.74 | 2.61 | 3.927 | 2.602"]}, "host_crystal": {"primitive_cell_Å": ["0.0000 1.7799 -1.7799", "-1.7799 -1.7799 0.0000", "0.0000 1.7799 1.7799"], "supercell_matrix": [[-3, 0, 3], [-3, 0, -3], [-3, -6, -3]], "nearest_image_Å": 10.7, "means_over_directions_in_r²SCAN": {"optical_permittivity": 5.78, "static_permittivity": 5.78}, "masses_of_one_band_and_valley_in_HSE06": {"electron": {"density_of_states": 0.48, "harmonic_mean": 0.37}, "hole": {"density_of_states": 0.61, "harmonic_mean": 0.33}}}, "notes_on_the_results": {"notes_with_values_in_HSE06_unless_they_name_another_method": ["Be_C–C_i(-1) is never the lowest charge if another defect of the same atoms counts at 0 (a negative U), by at least 0.02 eV: 0 and -2 are equal at 4.36 eV from the valence band's edge.", "This Be_C–C_i(-2) lies 0.67 eV above the lowest that was found at that charge, and so is metastable. The level between the two charges' lowest states is at 4.35 eV from the valence band's edge.", "At the other charge's structure Be_C–C_i(-2) has a lower electronic state than the one whose values are given: by 0.22 eV in HSE06 (net spin 2 μB), 0.43 eV in DD-r²SCAN (net spin 2 μB), 0.33 eV in HISS (net spin 2 μB) and 0.38 eV in r²SCAN (net spin 2 μB).", "In r²SCAN the level lies outside the gap, so one of the two charges would give up its carrier to a band."]}, "run_times": ["HSE06 relaxation and search for lower electronic states in our DFT code, 4 runs (217 atoms): 27 to 40 s each on one H100.", "HSE06 in our DFT code: both charges' relaxations, the points of both curves, and the searches for lower electronic states (217 atoms): 219 s on one H100.", "HSE06 relaxation of the perfect supercell, and band edges in the primitive cell, in our DFT code (216 atoms): 9 s on one H200.", "HSE06 electron–phonon couplings with the band edges in our DFT code (217 atoms): 110 s on one H100.", "DD-r²SCAN in our DFT code: both charges' relaxations, the points of both curves, and the searches for lower electronic states (217 atoms): 264 s on one H100.", "DD-r²SCAN relaxation of the perfect supercell, and band edges in the primitive cell, in our DFT code (216 atoms): 15 s on one H200.", "HISS in our DFT code: both charges' relaxations, the points of both curves, and the searches for lower electronic states (217 atoms): 250 s on one H100.", "HISS relaxation of the perfect supercell, and band edges in the primitive cell, in our DFT code (216 atoms): 27 s on one H200.", "r²SCAN in our DFT code: both charges' relaxations, the points of both curves, and the searches for lower electronic states (217 atoms): 1,178 s on 32 vCPUs (AMD EPYC 9755).", "r²SCAN relaxation of the perfect supercell, and band edges in the primitive cell, in our DFT code (216 atoms): 27 s on 32 vCPUs (Intel Xeon)."]}